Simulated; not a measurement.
{"formula": "Zr2Fe", "space_group": "I4/mcm", "property": "magnetic ordering temperature, exchange couplings and magnons", "method": {"name": "r²SCAN linear response, with a classical Monte Carlo", "program": "The DFT code and UppASD 6.0.2"}, "notes": ["The spins are turned slightly, with all the electrons free to relax, and the energy is mapped on E = −Σ J e·e over pairs of unit vectors, so a positive J favours parallel spins.", "The model leaves out anisotropy, which can hold a collinear order against a small gain.", "The Curie–Weiss temperature is much rougher than an ordering temperature, and can have the wrong sign where couplings compete.", "A coupling's neighbours are the number of such pairs that an atom of its first site has, on average.", "The remaining notes are on the crystal's structure and ground state.", "r²SCAN puts the magnetic metals Cr, Fe and Co too low in energy beside many of their compounds, so one that has been made can seem unstable, most of all where that element is among its competing phases.", "r²SCAN can give a metal moments that are too large, or that the real one lacks, and can choose the wrong order."], "caution": "Some of these results are doubtful; see the notes after them.", "values": {"curie_temperature_K": null, "mean_field_temperature_K": null, "curie_weiss_temperature_K": 302, "model_keeps_the_order": false, "magnon_bandwidth_meV": null, "mean_spins_with_what_they_induce_μB": {"Fe": 1.58}, "chief_couplings": [{"pair": "Fe–Fe", "distance_Å": 2.6, "neighbours": 2, "J_meV": 34.7}, {"pair": "Fe–Fe", "distance_Å": 4.69, "neighbours": 4, "J_meV": 1.1}, {"pair": "Fe–Fe", "distance_Å": 5.2, "neighbours": 2, "J_meV": -6.2}, {"pair": "Fe–Fe", "distance_Å": 5.36, "neighbours": 8, "J_meV": -1.0}, {"pair": "Fe–Fe", "distance_Å": 6.63, "neighbours": 4, "J_meV": -8.9}, {"pair": "Fe–Fe", "distance_Å": 7.12, "neighbours": 8, "J_meV": 6.4}, {"pair": "Fe–Fe", "distance_Å": 9.37, "neighbours": 4, "J_meV": 2.5}]}, "structure": {"cell": {"a": 6.626, "c": 5.196}, "sites": [["Zr", "8h", 0.1642, 0.6642, 0], ["Fe", "4a", 0, 0, 0.25]], "relaxed_in": "r²SCAN", "starting_structure": "a measured one from the Crystallography Open Database"}, "ground_state": {"method": "r²SCAN", "program": "dft", "energy_above_hull_meV_per_atom": 112, "magnetic_order": "ferromagnetic"}, "notes_on_the_results": {"notes": ["In this calculation it is a metal. The moment on Zr (0.26 μB) counts as induced, and not as a spin. Induced moments are by Hirshfeld's partitioning.", "All of one atom's couplings add up to: Fe +78.0 meV. The model fades them out between 12 and 24 Å, and each sum is of the faded ones, though the chief couplings are given whole.", "Cooled in UppASD, the model ends in another collinear order, 4.1 meV per spin below this order. That gain is 9.5% of the cooled state's energy. In that state the Fe–Fe pairs at 5.36 Å that are parallel in this order have a mean cosine of −1.00, and the Fe–Fe pairs at 7.00 Å that are parallel in this order have a mean cosine of −1.00.", "In a classical Monte Carlo (UppASD) the cooled state orders at 211 K, against 333 K in mean field. Since that state isn't the collinear order that was calculated, neither of its temperatures is given as a value. Couplings from small turns may not hold so far from the calculated order, so they suggest only that turning some spins would lower it.", "The response is on a k-mesh of 1,000 points, with a smearing of 0.1 eV.", "A metal's distant couplings converge slowly. In our test on 142 metals of up to 16 atoms, by the force theorem, a k-mesh 1.5 times as fine, with the couplings faded out by 36 Å, changed the mean-field temperature by a median 1%. It changed those stiffnesses and magnon speeds that we would give as values by a median 3%, and one in ten by over 14%, and it reversed the order's stability against small turns in 9 of the metals.", "The remaining notes are on the crystal's structure and ground state.", "Its cell's c ends 7% shorter than in the measured structure from which it began, which is beyond the usual error."]}, "run_times": {"this_property": ["r²SCAN single point (6 atoms, 160 k-points, spin-polarised, light settings): 7 s on 4 vCPUs (AMD EPYC).", "r²SCAN single point with exchange couplings (6 atoms, 10×10×10 k-mesh, spin-polarised): 4.7 min on 8 vCPUs (Intel Xeon).", "UppASD, classical Heisenberg Monte Carlo temperature scan with the model's ground state (2 spins and 1,026 couplings per cell, supercells of some thousands of spins): 8.4 min on 2 vCPUs (AMD EPYC).", "Together these used 55 vCPU-minutes."]}}